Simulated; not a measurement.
{"title": "H* + H* → H₂(g), at two bonded surface atoms (In–H and As–H) on GaAs(110)", "sort": "recombinative desorption", "process": "epitaxy on GaAs from the vapour, or its doping, pretreatment or contamination", "equation": "H* + H* → H₂(g)", "surface": "GaAs(110): unreconstructed, and the face of cleavage rather than the usual one of growth. It is clean but for the reacting site. The site is two bonded surface atoms (In and As), which each bear H. In the equation, * marks a group on the surface.", "series": [{"series": "recombinative desorption, as the site's atoms change (reaction: H* + H* → H₂(g); crystal: GaAs; face: (110); cover of the other sites: none; site: two bonded surface atoms)", "what_changes": "the site's atoms", "here": "at two bonded surface atoms (In–H and As–H)"}, {"series": "recombinative desorption, as the reaction changes (crystal: GaAs; face: (110); cover of the other sites: none; site: two bonded surface atoms; site's atoms: In and As)", "what_changes": "the reaction", "here": "H* + H* → H₂(g), at two bonded surface atoms (In–H and As–H)"}], "method": {"slab": "The slab has 5 atomic layers, and was built at the bulk's r²SCAN+rVV10 lattice constants. Its lowest layer is held, as is the underside's ending of H. The top's reconstruction and cover were chosen, and weren't tested against others. For this record DFT relaxed all but the 24 held atoms of the slab's 74 (Ga₂₉InAs₃₀H₁₄), in a periodic cell of 11.98 by 11.30 Å at 90° (1.35 nm²) that is 25 Å high.", "dft": "Plane-wave PAW DFT in our DFT code, with a cutoff of 510 eV (around which the plane waves fade out), a 2×2 mesh of k-points shifted from Γ by 0.5 and 0.5 of a step, Gaussian smearing of 0.02 eV and a dipole correction. Each gas is one molecule in a box, at the same cutoff. Structures were converged on r²SCAN+rVV10's own forces, to 0.03 eV/Å unless a doubt says otherwise, by our optimiser, in which a learned potential only chooses the next point. Each energy is then a single point with a search for lower electronic states, magnetic ones included. The values in HSE06-D3(BJ), rev-vdW-DF2, RPBE and ωB97M-V are such single points on r²SCAN+rVV10's structures, and not those methods' own minima or saddles. RPBE has no dispersion term, so can put a state that dispersion binds, as it does a large adsorbed molecule, far too high.", "search": "Paths were searched with the potential PET-MAD (PET-MAD-S 1.6, learned from r²SCAN without spin), with D3(BJ) added. From 1 choice of reacting atoms it relaxed 95 poses with the bonds half made, tried to climb from 1 of them to saddles, and drove the bonds from 10 other starts, and found 11 paths, repeats included. One of the lowest paths was then tried in DFT. Each saddle has a negative curvature in DFT, and was followed down on both sides. A lower path, or another reaction altogether, may exist.", "zero_point_terms": "They are harmonic, from the vibrations of 8 atoms at and around the reacting bonds, with all the others held. Each is for r²SCAN+rVV10's own states, and needn't suit a method whose value is between others.", "warnings": "The optimiser's points go through the program's interface for dynamics, which can warn of a trajectory's energy whenever the search jumps to an unrelated structure. A real change of electronic state at a given structure shows against its single point, and is then listed as a doubt."}, "known_errors": ["This sort of step missed our check against measurements. Against 6 measured barriers to the desorption of H₂ from Si, Ge and diamond, and of HCl and HBr from Ge, with zero-point terms added and the lowest of our mechanisms for each, r²SCAN+rVV10 was off by 0.33 eV on average (15% of their mean size), and too high in 4. On the same structures the error was 0.34 eV (15%) in HSE06-D3(BJ), 0.43 eV (19%) in rev-vdW-DF2, 0.49 eV (21%) in RPBE. Of 8 differences over 0.3 eV between those cases, r²SCAN+rVV10 had the right sign in 8, and was off by 0.63 eV (39%) on average. Most of the references rest on desorption peaks with an assumed prefactor, and are uncertain by about 15%. The largest misses, on diamond, are each for one mechanism. ", "In 94 random steps of this kind, a second search with two to four times the tries found a path more than 0.1 eV lower, or one with no barrier, in 6, where barriers averaged 1.0 eV. Six slower ones hadn't ended, and neither search can find a mechanism that wasn't among its routes.", "On our structures, mostly of non-metals, VASP's single points repeated 133 of r²SCAN+rVV10's barriers to 0.008 eV on average (1% of their mean size), and 159 reaction energies to 0.012 eV (1%). A finer k-mesh moved such values by under 0.01 eV on average (under 1%), and by 0.17 eV at most.", "Energies are electronic ones, extrapolated to no smearing, with no zero-point, thermal or entropy terms and no spin–orbit coupling. They hold for this slab and coverage, and the slab's size wasn't varied for this case."], "doubts": ["Some of these results are doubtful; see the notes after them."], "reacting_bonds": {"site_and_mechanism": "the two groups join and leave", "bonds_to_form": ["H73–H74"], "bonds_to_break": ["In5–H73", "As2–H74"]}, "outcome": "One saddle was found on the path.", "values": [{"quantity": "barrier", "definition": "The energy of the saddle less that of the surface before the step. The path itself starts 0.51 eV above the latter, and no barrier between those two was calculated.", "eV": {"r²SCAN+rVV10": 1.44, "HSE06-D3(BJ)": 1.51, "rev-vdW-DF2": 1.33, "RPBE": 1.34, "ωB97M-V": 1.74}, "agreement": "The slab's 4 methods with dispersion span 0.41 eV, or 28% of r²SCAN+rVV10's value.", "zero_point_term_to_add_eV": {"r²SCAN+rVV10": -0.08}}, {"quantity": "reverse barrier", "definition": "The energy of the saddle less that of the path's end.", "eV": {"r²SCAN+rVV10": 1.54, "HSE06-D3(BJ)": 1.59, "rev-vdW-DF2": 1.55, "RPBE": 1.6, "ωB97M-V": 1.77}, "agreement": "The slab's 4 methods with dispersion span 0.23 eV, or 15% of r²SCAN+rVV10's value.", "zero_point_term_to_add_eV": {"r²SCAN+rVV10": -0.05}}, {"quantity": "reaction energy", "definition": "The energy of the products apart less that of the surface before the step. It's negative where the step releases energy. The surface after is the lowest of 2 relaxed forms.", "eV": {"r²SCAN+rVV10": -0.01, "HSE06-D3(BJ)": 0.04, "rev-vdW-DF2": -0.16, "RPBE": -0.32, "ωB97M-V": 0.09}, "agreement": "The slab's 4 methods with dispersion disagree on the sign, and span 0.25 eV.", "zero_point_term_to_add_eV": {"r²SCAN+rVV10": -0.09}}, {"quantity": "reaction energy before anything leaves", "definition": "The energy of the path's end less that of the surface before the step.", "eV": {"r²SCAN+rVV10": -0.1, "HSE06-D3(BJ)": -0.08, "rev-vdW-DF2": -0.21, "RPBE": -0.26, "ωB97M-V": -0.03}, "agreement": "The slab's 4 methods with dispersion agree on the sign, and span 0.18 eV. RPBE, without dispersion, has the same sign as r²SCAN+rVV10.", "zero_point_term_to_add_eV": {"r²SCAN+rVV10": -0.03}}, {"quantity": "desorption energy of what leaves", "definition": "The energy of the products apart less that of the path's end. It includes the surface's relaxation afterwards, and no barrier to it was searched for.", "eV": {"r²SCAN+rVV10": 0.09, "HSE06-D3(BJ)": 0.12, "rev-vdW-DF2": 0.05, "RPBE": -0.06, "ωB97M-V": 0.12}, "agreement": "The slab's 4 methods with dispersion agree on the sign, and span 0.07 eV. RPBE, without dispersion, has the opposite sign to r²SCAN+rVV10.", "zero_point_term_to_add_eV": {"r²SCAN+rVV10": -0.06}}], "rate_constants": {"about": "log₁₀ of rates in s⁻¹ over one saddle at one site, by harmonic transition-state theory. Each takes its method's energies, and r²SCAN+rVV10's quantum vibrations of the atoms that the zero-point terms cover, with those under 50 cm⁻¹ raised to that. The spread is that of the methods with dispersion. It isn't the whole error, since tunnelling, other paths, anharmonic motion and the other atoms' entropy are left out. None is given where a barrier is too low for the theory, or from a molecule that the method binds by under 3kT. They haven't been checked against measurements, and aren't rates of growth or etching.", "tables": [{"of": "From the surface before the step over the saddle.", "rates": [{"celsius": 400, "log10_per_second": {"r²SCAN+rVV10": 2.8, "HSE06-D3(BJ)": 2.3, "rev-vdW-DF2": 3.6, "RPBE": 3.6, "ωB97M-V": 0.6}, "spread_in_decades": 3.0}, {"celsius": 550, "log10_per_second": {"r²SCAN+rVV10": 4.7, "HSE06-D3(BJ)": 4.3, "rev-vdW-DF2": 5.4, "RPBE": 5.3, "ωB97M-V": 2.9}, "spread_in_decades": 2.5}, {"celsius": 700, "log10_per_second": {"r²SCAN+rVV10": 6.0, "HSE06-D3(BJ)": 5.7, "rev-vdW-DF2": 6.6, "RPBE": 6.6, "ωB97M-V": 4.5}, "spread_in_decades": 2.1}]}]}, "states": {"about": "All of these are r²SCAN+rVV10's, unless a key names another method. An atom's number is its place in the cell, and a bonded neighbour is any atom within about 1.3 times the sum of the covalent radii, which at a saddle can be a mere contact. Energies count from the surface before the step, with any arriving gas far away. An imaginary wavenumber is from DFT's curvature along a direction that the optimiser's model gave, so its size is a lower limit. Stiff vibrations are the harmonic ones above 1300 cm⁻¹, of the atoms around the reacting bonds alone. A slab's gap and edges are those of the whole thin slab at its k-points, surface states and underside included, so they aren't the material's own. Those points omit Γ, so they can overstate even the slab's gap, and serve only to compare states. Where a molecule has no bound empty level, its LUMO is a state of its box. The dipole is the whole cell's, and is positive where its positive end is on top.", "in_order": [{"state": "the surface before the step", "is": "a minimum", "energy_eV": 0.0, "lengths_Å": {"H73–H74": 4.21, "In5–H73": 1.72, "As2–H74": 1.51}, "stiff_vibrations_per_cm": [1784, 2184], "bonded_neighbours_Å": {"As2": "H74 1.51, Ga4 2.41, Ga14 2.46, In5 2.72", "In5": "H73 1.72, As3 2.61, As17 2.64, As2 2.72", "H73": "In5 1.72", "H74": "As2 1.51"}, "bader_charges_e": {"As2": -0.32, "In5": 0.91, "H73": -0.33, "H74": -0.21}, "gap_eV": {"r²SCAN+rVV10": 1.81, "HSE06-D3(BJ)": 2.2}, "band_edges_from_the_vacuum_eV": {"r²SCAN+rVV10": {"highest_filled": -5.45, "lowest_empty": -3.64}, "HSE06-D3(BJ)": {"highest_filled": -5.63, "lowest_empty": -3.43}}, "dipole_e_Å": -0.09}, {"state": "the path's start", "is": "a minimum", "energy_eV": 0.51, "lengths_Å": {"H73–H74": 3.25, "In5–H73": 1.72, "As2–H74": 1.54}}, {"state": "the saddle", "is": "a saddle", "energy_eV": 1.44, "lengths_Å": {"H73–H74": 1.18, "In5–H73": 1.86, "As2–H74": 1.8}, "angles_deg": {"In5–H73–H74": 78, "As2–H74–H73": 169}, "imaginary_wavenumber_per_cm": 1192, "stiff_vibrations_per_cm": [1480], "bonded_neighbours_Å": {"As2": "H74 1.80, Ga4 2.40, Ga14 2.47, In5 3.01", "In5": "H73 1.86, H74 1.98, As3 2.55, As17 2.56, As2 3.01", "H73": "In5 1.86", "H74": "As2 1.80, In5 1.98"}, "bader_charges_e": {"As2": -0.58, "In5": 0.86, "H73": -0.3, "H74": 0.01}, "gap_eV": {"r²SCAN+rVV10": 1.82, "HSE06-D3(BJ)": 2.2}, "dipole_e_Å": -0.13}, {"state": "the path's end", "is": "a minimum", "energy_eV": -0.1, "lengths_Å": {"H73–H74": 0.75, "In5–H73": 2.85, "As2–H74": 3.8}, "stiff_vibrations_per_cm": [4313], "bonded_neighbours_Å": {"As2": "Ga4 2.40, Ga14 2.47, In5 2.58", "In5": "As3 2.58, As2 2.58, As17 2.58", "H73": "H74 0.75", "H74": "H73 0.75"}, "bader_charges_e": {"As2": -0.65, "In5": 0.78, "H73": 0.01, "H74": -0.01}, "gap_eV": {"r²SCAN+rVV10": 1.77, "HSE06-D3(BJ)": 2.15}, "dipole_e_Å": -0.03}, {"state": "the surface after the step", "is": "a minimum", "bonded_neighbours_Å": {"As2": "Ga4 2.40, Ga14 2.47, In5 2.58", "In5": "As2 2.58, As3 2.58, As17 2.58"}, "bader_charges_e": {"As2": -0.65, "In5": 0.75}, "gap_eV": {"r²SCAN+rVV10": 1.76, "HSE06-D3(BJ)": 2.14}, "band_edges_from_the_vacuum_eV": {"r²SCAN+rVV10": {"highest_filled": -5.44, "lowest_empty": -3.68}, "HSE06-D3(BJ)": {"highest_filled": -5.61, "lowest_empty": -3.48}}, "dipole_e_Å": -0.09}, {"state": "the leaving gas", "is": "a molecule of H₂", "lengths_Å": {"H73–H74": 0.74}, "stiff_vibrations_per_cm": [4430], "bonded_neighbours_Å": {"H73": "H74 0.74", "H74": "H73 0.74"}, "bader_charges_e": {"H73": 0.0, "H74": 0.0}, "homo_lumo_gap_eV": {"r²SCAN+rVV10": 10.91, "HSE06-D3(BJ)": 11.49}}]}, "structures": {"about": "Positions in Å of the reacting groups and the atoms that hold them, with the vacuum along +z. The slab is periodic in its plane, so two bonded atoms may be printed a cell apart. The minima and saddles are r²SCAN+rVV10's.", "the path's start": "As2 3.94 1.25 15.33; As3 8.11 1.03 15.57; Ga4 1.86 2.34 14.80; In5 6.40 2.97 15.56; Ga14 3.96 -0.12 13.27; As17 6.03 4.20 13.25; H73 5.88 3.87 16.93; H74 4.54 2.32 14.41", "the saddle": "As2 3.81 0.99 15.58; As3 8.14 0.97 15.58; Ga4 1.93 2.28 14.84; In5 6.28 2.65 15.14; Ga14 4.02 -0.02 13.34; As17 5.97 4.23 13.16; H73 5.35 3.29 16.62; H74 4.63 2.45 16.22", "the path's end": "As2 3.85 1.03 15.56; As3 8.14 1.02 15.56; Ga4 1.97 2.33 14.83; In5 6.00 2.34 14.98; Ga14 3.97 -0.07 13.35; As17 5.99 4.23 13.21; H73 6.31 4.24 17.08; H74 5.75 3.81 17.33"}, "notes_on_the_results": {"doubts": ["The path's start lies 0.51 eV above the surface before the step. No path up to it was converged, so a higher saddle may lie there."]}, "run_times": ["relaxations with the learned potential PET-MAD and D3(BJ) (74 atoms): 20 s on 8 vCPUs (AMD EPYC).", "search for the step's paths with the learned potential PET-MAD and D3(BJ) (74 atoms): 461 s on 16 vCPUs (AMD EPYC).", "r²SCAN+rVV10 relaxation in our DFT code, with the learned potential PET-MAD choosing the steps, 3 runs (72 to 74 atoms): 97 to 108 s each on 16 vCPUs (AMD EPYC, Intel Xeon).", "r²SCAN+rVV10 single point in our DFT code, with a search for lower electronic states, 7 runs (72 to 74 atoms): 107 to 466 s each on 16 vCPUs (AMD EPYC, Intel Xeon).", "r²SCAN+rVV10 search for saddles and their ends in our DFT code, with the learned potential PET-MAD choosing the steps (74 atoms): 550 s on 16 vCPUs (AMD EPYC).", "r²SCAN+rVV10 relaxation of a molecule in our DFT code, with the learned potential PET-MAD choosing the steps (2 atoms): 27 s on 8 vCPUs (AMD EPYC).", "r²SCAN+rVV10 single point of a molecule in our DFT code, with a search for lower electronic states (2 atoms): 22 s on 8 vCPUs (AMD EPYC 9755).", "rev-vdW-DF2 single point of a molecule in our DFT code, with a search for lower electronic states (2 atoms): 21 s on 8 vCPUs (AMD EPYC).", "RPBE single point of a molecule in our DFT code, with a search for lower electronic states (2 atoms): 13 s on 8 vCPUs (AMD EPYC).", "HSE06-D3(BJ) single point of a molecule in our DFT code, with a search for lower electronic states (2 atoms): 23 s on 8 vCPUs (AMD EPYC).", "ωB97M-V single point of a molecule in our DFT code, with a search for lower electronic states (2 atoms): 52 s on 8 vCPUs (AMD EPYC).", "rev-vdW-DF2 single point in our DFT code, with a search for lower electronic states (74 atoms): 195 s on 16 vCPUs (Intel Xeon).", "RPBE single point in our DFT code, with a search for lower electronic states (74 atoms): 85 s on 16 vCPUs (Intel Xeon).", "HSE06-D3(BJ) single point in our DFT code, with a search for lower electronic states (74 atoms): 1,233 s on 16 vCPUs (Intel Xeon).", "ωB97M-V single point in our DFT code, with a search for lower electronic states (74 atoms): 4,357 s on 16 vCPUs (Intel Xeon).", "rev-vdW-DF2 single points on 3 structures in our DFT code, with a search for lower electronic states (74 atoms): 277 s on 16 vCPUs (AMD EPYC).", "RPBE single points on 3 structures in our DFT code, with a search for lower electronic states (74 atoms): 188 s on 16 vCPUs (AMD EPYC).", "HSE06-D3(BJ) single points on 3 structures in our DFT code, with a search for lower electronic states (74 atoms): 3,851 s on 16 vCPUs (AMD EPYC 9755).", "ωB97M-V single points on 3 structures in our DFT code, with a search for lower electronic states (74 atoms): 8,555 s on 16 vCPUs (AMD EPYC).", "r²SCAN+rVV10 force constants by finite differences in our DFT code, 4 runs (72 to 74 atoms): 568 to 1,818 s each on 16 vCPUs (AMD EPYC, Intel Xeon).", "r²SCAN+rVV10 force constants by finite differences in our DFT code (2 atoms): 30 s on 8 vCPUs (AMD EPYC 9755)."]}